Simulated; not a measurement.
{"formula": "In4GaSn4", "space_group": "P2/m", "property": "Bader charges", "method": {"name": "r²SCAN, with Bader's analysis of the density", "program": "our DFT code", "known_error": "In our tests on over 100 crystals, our DFT code's and VASP's mean charges of an element differed by 0.01 e in the median, and by about 0.3 e at most, in perchlorates, where our DFT code's match a calculation with all the electrons."}, "notes": ["A Bader charge is not an oxidation state: in a salt it's usually smaller, and in an alloy it also counts how the atoms share the space.", "Our own script averages the atoms' charges, and gives any maximum of the density on a bond between two like atoms of a non-metal or metalloid to those atoms.", "Electrons between the atoms, as in an electride, count as an atom's unless the density has a maximum there.", "The values leave out spin–orbit coupling.", "The remaining notes are on the crystal's structure and ground state.", "r²SCAN puts grey tin, the reference for Sn, about 0.1 eV per atom too far below white tin, the metal (against the real difference in Mehl et al., arXiv:2010.07168). So a metal's formation energy can be about 0.1 eV too high for each Sn atom, as our fit to measured intermetallics also finds, with a wide scatter. That changes its energy above the hull only where elemental Sn is a competing phase."], "structure": {"cell": {"a": 3.215, "b": 8.965, "c": 8.301, "beta": 100.87}, "sites": [["In", "4o", 0.3319, 0.3319, 0.6676], ["Ga", "1a", 0, 0, 0], ["Sn", "2i", 0, 0.328, 0], ["Sn", "2m", 0.3621, 0, 0.6822]], "relaxed_in": "r²SCAN", "starting_structure": "a calculated one from the Alexandria database"}, "values": {"mean_charges_e": {"In": 0.08, "Ga": -0.04, "Sn": -0.07}, "mean_basin_volumes_Å3": {"In": 25.3, "Ga": 21.7, "Sn": 28.0}}, "ground_state": {"method": "r²SCAN", "program": "our DFT code", "energy_above_hull_meV_per_atom": 83, "magnetic_order": "none"}, "notes_on_the_results": {"notes": ["The remaining notes are on the crystal's structure and ground state.", "The crystal's relaxation began in space group P-1 with 9 atoms in the primitive cell, and ended within 0.03 Å of the higher symmetry of space group P2/m."]}, "run_times": {"this_property": ["Our DFT code, r²SCAN single point with Bader charges (9 atoms, 384 k-points): 20 s on 16 vCPUs (AMD EPYC)."]}}